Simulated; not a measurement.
{"formula": "Ra2LaMoO6", "space_group": "C2/m", "property": "magnetic ground state among collinear orders", "method": {"name": "r²SCAN+U (U = 2.7 eV on Mo)", "program": "dft", "known_error": "On oxides and halides with a U in our tests, it told rightly whether a magnet has a net moment or is an antiferromagnet in 158 of 184, missed measured ordered moments by 0.3 μB on average, and gave an order to 10 of 11 that really have none."}, "notes": ["The moments are spins alone, and a site's is that within a sphere whose radius is about 0.4 of its atom's shortest bond. That holds only a third to three quarters of a 4d or 5d ion's spin.", "The values with spin–orbit coupling rest on a further run, with no atom moved and the spins started along c. All the others leave it out.", "Nearly all the compounds of Ra from which the hull is built are copies of like elements' compounds, so a missing competing phase is likelier than usual.", "The gap in r²SCAN+U may be too narrow, but a U on Mo or W can also open a gap in a crystal that is really a metal.", "A U can give moments to a compound with one d electron that really has none, as it does the metal SrVO₃, and VO₂, whose ions really pair."], "caution": "Some of these results are doubtful; see the notes after them.", "structure": {"cell": {"a": 8.609, "b": 8.79, "c": 6.129, "beta": 134.53}, "sites": [["Ra", "4g", 0, 0.2512, 0], ["La", "2c", 0, 0, 0.5], ["Mo", "2d", 0, 0.5, 0.5], ["O", "4h", 0, 0.2693, 0.5], ["O", "4i", 0.2537, 0, 0.4489], ["O", "4i", 0.2955, 0, 0.0392]], "relaxed_in": "r²SCAN+U (U = 2.7 eV on Mo)", "starting_structure": "a guess, made by putting other elements into another crystal's structure, with its cell estimated from like compounds, by learned potentials and a fit to DFT's volumes"}, "values": {"magnetic_order": "antiferromagnetic", "kind_of_order_is_decided_in_this_method": true, "net_moment_μB_per_formula_unit": 0.0, "site_moments_μB": {"Mo": [0.52, -0.52]}, "with_spin_orbit": {"sizes_of_spin_moments_μB": {"Mo": 0.52}}, "without_it_on_the_same_k_points": {"sizes_of_spin_moments_μB": {"Mo": 0.52}}, "list_of_orders": [{"order": "the ground state's order (spins opposed in all of the Mo–Mo pairs at 6.12 Å, 1/3 at 6.15 Å and all at 6.20 Å)", "energy_meV_per_magnetic_atom": -12.3}, {"order": "spins opposed in none of the Mo–Mo pairs at 6.12 Å, 2/3 at 6.15 Å and all at 6.20 Å", "energy_meV_per_magnetic_atom": -11.5}, {"order": "spins opposed in all of the Mo–Mo pairs at 6.12 Å, 1/3 at 6.15 Å and half at 6.20 Å", "energy_meV_per_magnetic_atom": -6.3}, {"order": "spins opposed in none of the Mo–Mo pairs at 6.12 Å, 2/3 at 6.15 Å and half at 6.20 Å", "energy_meV_per_magnetic_atom": -5.9}, {"order": "parallel spins", "energy_meV_per_magnetic_atom": 0}]}, "ground_state": {"method": "r²SCAN+U", "program": "dft", "energy_above_hull_meV_per_atom": 0}, "notes_on_the_results": {"notes": ["By their coarse meshes of k-points, the list's energies can be several meV off.", "The crystal's relaxation began in space group P-1 with 10 atoms in the primitive cell, and ended within 0.03 Å of the higher symmetry of space group C2/m.", "Spins are opposed in half of the Mo–Mo pairs at 6.14 Å and in all at 6.20 Å. The spins form alternating (001) layers, 4.4 Å apart. With its spins parallel, the net moment is 1.00 μB per formula unit, which counts the spin outside the spheres too.", "This is the lowest state found from seven collinear starts. The list's distances and energies, per Mo, are from rougher runs with fewer k-points, on the structure relaxed from parallel spins. With the two compared states relaxed and with the full k-points, this state lies 12.6 meV per Mo below parallel spins. The list leaves out further states, from +0.4 up.", "The electrons with a U may settle in several states, and this is the lowest that a search found in this cell."]}}